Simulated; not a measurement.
{"film": "amorphous Ga–Zn oxide (Ga:Zn = 1:1)", "defect": "one added H", "method": "Plane-wave PAW DFT in VASP 6.6.1, with the potentials In_d, Ga_d_GW, Zn, O and H, at 450 eV, in a periodic amorphous cell of about 72 metal atoms, made self-consistent at the one k-point (¼, ¼, ¼). Each run begins with a rough one in PBEsol, which in a charged cell gives a BRMIX warning, as it starts from neutral atoms. Every run is a single point at a structure that r²SCAN relaxed in our DFT code, in a cell that a learned potential had quenched. A defect's structure is a minimum from a search about one site. It needn't be the lowest there, nor its charge the stable one. The cell has one defect for about 100 O, and a uniform background cancels any charge. Its O are matched to the perfect film's by the least movement, which also names any vacant site, and a distance from the defect is from the nearest of that site and its H. r²SCAN and LAK are meta-GGAs, and HSE06 is a screened hybrid. A quadrupole coupling, as NMR sees it, is C_Q = eQV_zz/h, where V_zz is the largest principal value in size of the electric field gradient at the nucleus, with the atoms at rest and no spin. η is that tensor's asymmetry, from 0 to 1, and near 1 the sign of C_Q means little. Q is 2.85783 for ²H, −25.58 for ¹⁷O, 772 for ¹¹⁵In, 107 for ⁷¹Ga and 122 for ⁶⁷Zn, in mb (Pyykkö, Mol. Phys. 116, 1328, 2018), the last good to 8%. The cores are frozen, so their polarisation is left out. The atoms described are any H, any hydroxyl's O, the nearest metal to any H on metal and, where electrons are trapped, the nearby metal or pair of metals whose spheres gain most s electrons in r²SCAN. Beside an H, those must also match the metals that hold the electrons in our DFT code. If that leaves no O or no metal, the most changed one is added, which is that within 4 Å whose 1s level the defect moves most, up or down. In, Ga and Zn count as bonded to O within 2.65, 2.35 and 2.5 Å, and to H within 2.45, 2.2 and 2.25, and H to O within 1.3.", "film's_making": "The film is modelled by 8 cubic, periodic and stoichiometric cells of 162 atoms, with no surface and no hydrogen of their own. A learned potential cooled each from a melt, at 10 K/ps from 1,900 to 700 K, at no pressure. r²SCAN relaxed the cells to zero pressure, though a cube keeps a shear stress of about 1 GPa, and aged them: it put a vacancy (neutral, and +2) or a proton at each O, or a hydride beside each metal atom, relaxed, undid that and relaxed again, and kept any form that was over 0.04 eV lower with no O–O or metal–metal bond. A wider search can still find lower ones. A sputtered or ALD film isn't made so, and its structure may differ.", "known_errors": "Against PySCF's r²SCAN with all electrons in 11 small molecules, the gradients at In, Ga and Zn were on average 10 to 12% too small with the usual potentials, and 2 to 4% with semicore ones, which free the next s and p shells. With either they were about 4% too small at O, and 3% too large at H. In four cells of amorphous InGaZnO₄, semicore potentials raised In's by 10%, Ga's by 9% and Zn's by 4%. No value here is corrected for that. In five defects' cells with the usual potentials, a cutoff of 600 eV or four k-points moved an element's in r²SCAN by under 1% on average. No larger cell was tried, and no second code has repeated a film.", "lab_check": "Against seven measured couplings of Zn, Ga and O in crystalline oxides and hydroxides, r²SCAN's median miss was 20%, which misses our bar of 15%, LAK's 20% and HSE06's 18%. r²SCAN's were 20 to 26% too small at three Ga, 43% at the one Zn, and up to 17% too large at three O. With semicore potentials, which we tried afterwards, its median miss was 18%. We found none at In or H, or in a film.", "series": "Quadrupole couplings: added H atoms in amorphous Ga–Zn oxide (Ga:Zn = 1:1)", "cell": {"name": "cell 6, site 87", "atoms_with_no_defect": "Ga36 Zn36 O90", "side_Å": 12.66, "film's_density_g/cm³": 5.17}, "charge": "−1", "hydrogen_is": "H on metal", "atoms_within_4_Å_of_the_defect_or_described_below,_by_their_numbers_in_this_cell,_xyz_in_Å": "H 162: 0.00 0.00 0.00; Zn 49: -0.73 1.31 0.46; Zn 62: -1.14 -1.15 1.16; O 77: 0.34 -0.74 2.45; O 87: -1.62 -1.95 -0.58; O 159: 2.49 0.86 -0.77; O 161: -2.52 0.47 1.17; O 146: -0.83 2.53 -1.11; Zn 50: -0.84 1.28 -2.79; Ga 20: 2.15 -0.80 2.26; O 75: -0.94 2.56 1.96; O 126: 1.18 -2.93 -1.15; O 160: 0.74 0.23 -3.39; Zn 65: 1.25 -1.82 -2.72; Ga 31: 3.39 -0.74 -0.73; O 109: 3.04 -1.72 0.87; O 96: 1.42 3.25 0.67; Ga 27: 2.90 2.10 0.57; O 119: 2.93 0.87 1.99; Zn 48: -0.63 -3.54 -0.90; Zn 54: 2.33 1.16 -2.71; O 82: -2.46 0.23 -2.85; Ga 12: 0.66 3.61 -0.99; Zn 53: -2.17 1.49 2.93; Ga 5: -3.34 -1.84 -1.06; O 153: -2.00 -2.50 2.37", "about_this_form": ["This form came from a search for H on metal, which usually isn't the lowest at this charge: in r²SCAN a hydroxyl beside a metal–metal bond is often lower."], "nuclei": [{"nucleus": "²H of atom 162", "is": "an H on metal", "neighbours_(and_how_many_O_each_metal_has)": "Zn at 1.57 Å (3 O), Zn at 1.99 Å (4 O); nearest O at 2.58 and 2.60 Å", "C_Q_MHz": {"r²SCAN": 0.057, "LAK": 0.059, "HSE06": 0.058}, "η": {"r²SCAN": 0.34, "LAK": 0.34, "HSE06": 0.36}}, {"nucleus": "¹⁷O of atom 153", "is": "the most changed O within 4 Å", "neighbours_(and_how_many_O_each_metal_has)": "Ga at 1.81 Å (4 O), Zn at 1.98 Å (4 O), Zn at 2.01 Å (4 O)", "from_the_defect_Å": 3.98, "in_the_perfect_film": "Ga at 1.82 Å (4 O), Zn at 1.92 Å (4 O), Zn at 2.00 Å (4 O)", "moved_from_there_Å": 0.15, "in_the_perfect_film_in_r²SCAN": {"C_Q_MHz": 5.41, "η": 0.85}, "C_Q_MHz": {"r²SCAN": -5.49, "LAK": -5.22, "HSE06": -5.69}, "η": {"r²SCAN": 0.93, "LAK": 0.9, "HSE06": 0.93}}, {"nucleus": "⁶⁷Zn of atom 49", "is": "the nearest metal to an H on metal", "neighbours": "O at 1.96, 1.99 and 2.10 Å; H at 1.57 Å; nearest metal Zn at 2.59 Å", "from_the_defect_Å": 1.57, "in_the_perfect_film": "O at 1.92, 1.96, 2.00 and 2.09 Å; nearest metal Zn at 2.78 Å", "moved_from_there_Å": 0.18, "in_the_perfect_film_in_r²SCAN": {"C_Q_MHz": 21.1, "η": 0.89}, "C_Q_MHz": {"r²SCAN": -31.9, "LAK": -32.1, "HSE06": -33.6}, "η": {"r²SCAN": 0.88, "LAK": 0.89, "HSE06": 0.83}}], "other_atoms_within_4_Å": {"columns": "the atom (and its neighbours), its distance from the defect in Å, C_Q in MHz in the perfect film in r²SCAN, the same here in r²SCAN, LAK and HSE06, and η here in r²SCAN", "rows": ["Zn 62 (4 O and 1 H, was 4 O) 1.99 23.0 25.3 25.6 25.7 0.35", "O 77 (GaZn2) 2.58 4.95 4.92 4.58 5.07 0.38", "O 87 (GaZn2) 2.60 4.50 5.31 4.96 5.45 0.61", "O 159 (Ga2Zn) 2.74 4.52 4.92 4.59 5.08 0.30", "O 161 (GaZn3) 2.82 -3.34 -3.94 -3.74 -4.11 0.39", "O 146 (GaZn3) 2.89 -2.05 -2.37 -2.31 -2.47 0.94", "Zn 50 (4 O) 3.19 -15.4 16.4 16.6 16.6 0.97", "Ga 20 (4 O) 3.22 14.8 17.6 17.4 18.2 0.99", "O 75 (GaZn2) 3.35 -2.62 -2.97 -2.70 -3.16 0.97", "O 126 (GaZn2) 3.36 4.68 4.71 -4.43 4.83 0.96", "O 160 (GaZn3) 3.48 -2.21 -2.39 -2.26 -2.50 0.63", "Zn 65 (4 O) 3.50 30.2 29.2 29.5 29.8 0.69", "Ga 31 (4 O) 3.55 -10.7 11.8 11.7 12.3 0.79", "O 109 (Ga3) 3.60 6.35 6.25 5.92 6.42 0.05", "O 96 (Ga3) 3.61 5.33 5.65 5.31 5.85 0.46", "Ga 27 (5 O) 3.63 -16.7 -16.4 -16.5 -17.0 0.96", "O 119 (Ga3) 3.64 5.56 5.63 5.29 5.83 0.60", "Zn 48 (4 O) 3.70 18.7 19.4 19.6 19.8 0.43", "Zn 54 (4 O) 3.76 18.5 20.6 20.9 21.0 0.24", "O 82 (GaZn2) 3.77 4.34 4.26 4.08 4.34 0.65", "Ga 12 (4 O) 3.80 12.2 -11.4 -11.3 -11.8 0.65", "Zn 53 (4 O) 3.94 19.2 19.2 19.5 19.5 0.84", "Ga 5 (4 O) 3.96 -19.6 -21.6 -21.7 -22.7 0.51"]}, "run_times": ["r²SCAN ground state, with core levels and field gradients, in VASP, 2 runs (162 to 163 atoms): 487 to 529 s each on 16 vCPUs (AMD EPYC, Intel Xeon).", "LAK ground state, with core levels and field gradients, in VASP (163 atoms): 629 s on 16 vCPUs (Intel Xeon).", "HSE06 ground state, with core levels and field gradients, in VASP (163 atoms): 3,177 s on 16 vCPUs (AMD EPYC)."]}